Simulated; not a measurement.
{"material": "A free film of polar orthorhombic (Pmn2₁) HfO2 with (110) faces, 2 layers of cations thick, at its crystal's own lattice, bare", "series": ["A free film of HfO2 with faces that come from the fluorite cube's {111}, 2 layers of cations thick, at its crystal's own lattice, bare. What changes is the phase and its face.", "A free film of polar orthorhombic (Pmn2₁) HfO2 with (110) faces, at its crystal's own lattice, bare. What changes is the thickness."], "method": "Plane-wave PAW DFT in VASP 6.6.1, with static nuclei and a 600 eV cutoff, on a neutral periodic film of Hf8O16 with 14 Å of vacuum and a dipole correction. It was cut from the crystal's r²SCAN+rVV10 structure (indexed on a cell of 3.406, 5.131 and 3.787 Å at 90.0°, 90.0° and 90.0°), with a face of 7.230 × 7.230 Å at 63.2°. Energies are on a 1×2 k-mesh that is shifted off Γ. Levels are on a 2×2 one with Γ, which can miss a band's edge, and so are HSE06's energies, as differences from r²SCAN+rVV10's. One-shot HSE06 is HSE06's energy and levels on r²SCAN+rVV10's orbitals, without self-consistency. There is no vibrational energy, substrate or electrode. The learned potential PET-MAD, with an electrostatic term of ours, relaxed 267 arrangements of a face on 1 cut between the layers of cations, with the inside held, and then 10 whole films. It also relaxed 3 starts made from the forms that like films take at another thickness or strain, in a smaller cell or in a like compound. With steps from PET-MAD, r²SCAN+rVV10 relaxed 2 structures, and this is the lowest that keeps the phase. The others ended -0.02 eV from it. No larger cell was searched, and no other phase unless this film or a like one fell into it. Every atom was free, with no symmetry. The other functionals' values are single points on that structure and on its crystal's. By our own marks, a film keeps its phase if at most a twentieth of its middle layers' bonds break, as few are new, and as vectors they lie within 0.35 Å of the crystal's on average. A bond that moves by over 1.2 Å counts as broken.", "known_errors": ["r²SCAN+rVV10's bare surface energies, as means over Wulff shapes, against 17 measured on oxides, nearly all by calorimetry on powders: 28% off on average (our mark is 25%), and 7 are too large in size; the changes between them are 79% off (mark 50%), and 37 of 49 go the right way. This missed our marks. The measurements disagree too: monoclinic ZrO2 has 3.45 J/m² by its heat of solution (Radha et al., 2009), and 1.93 by that of adsorbing water (Drazin and Castro, 2015).", "r²SCAN+rVV10's shifts of the outer atoms, against 18 from diffraction on TiO2, Al2O3, MgO and ZnO: 64% off on average (our mark is 40%), and 12 are too large in size; 16 of 18 have the right sign. This missed our marks.", "The crystals' ionisation energies in HSE06, one-shot or self-consistent, against 9 from photoemission on oxides and GaN: 7% off on average (our mark is 10%), and 3 are too large in size; the changes between them are 71% off (mark 50%), and 24 of 27 go the right way. This missed our marks.", "A search with twice the effort, from another seed, found a lower form, by over 0.02 J/m², in 0 of 40 bare films that keep their phase. The largest gain was 0.00 J/m², or 0% of their mean surface energy.", "The records give the forms so found, but a film with no such start may have missed as much.", "In PBEsol, Quantum ESPRESSO's energies for each area differ from VASP's by 1.1% on average, in 82 of our bare films.", "On average over the 348 of our bare HfO2 films that had both, one-shot HSE06 differs from self-consistent HSE06 by 0.3% in the energy for each area, +0.05 eV (+0.6%) in the ionisation energy and +0.13 eV (+2.5%) in the gap.", "Another code, our DFT code, with its own PAW files, puts the polar, antipolar and tetragonal crystals' r²SCAN+rVV10 energies over the monoclinic's within 2.1 meV per cation of VASP's, and within 3.5%."], "doubts": ["Some of these results are doubtful; see the notes after them."], "thickness_at_the_crystal's_density_nm": 0.57, "r²SCAN+rVV10_phase": "Of the 28 bonds that its middle has as cut, it has broken 0, and it has made 0 new. As vectors they lie 0.11 Å from the crystal's. The coordination there is 5.7. So it keeps its phase.", "energies": {"about": "The film's energy over that of its crystal, for the area of its two faces, so it's their mean.", "surface_energy_J_per_m2": {"r²SCAN+rVV10": 1.618, "r²SCAN": 1.385, "PBEsol": 1.31, "LDA": 1.552, "one-shot HSE06": 1.267, "HSE06": 1.264, "spread_as_percent_of_the_main_value": 22}, "the_compound's_usual_phase": "monoclinic (P2₁/c)", "the_film's_energy_over_that_phase's_crystal_meV_per_cation": {"r²SCAN+rVV10": 1287.5, "r²SCAN": 1133.4, "PBEsol": 1068.6, "LDA": 1230.5, "one-shot HSE06": 1058.3, "HSE06": 1055.3}, "its_own_crystal's_part_of_that_meV_per_cation": {"r²SCAN+rVV10": 109.9, "r²SCAN": 125.0, "PBEsol": 115.1, "LDA": 101.0, "one-shot HSE06": 136.2, "HSE06": 135.6}}, "r²SCAN+rVV10_stress": {"about": "The film's stress beyond its crystal's, as the mean of its two faces. It's positive where a face would shrink, and x is along the cell's first axis.", "surface_stress_N_per_m": {"xx": 5.05, "yy": 4.35, "xy": 0.68}}, "r²SCAN+rVV10_polarisation": {"cations'_mean_shift_against_the_anions_along_x_y_and_the_normal_A": {"in_the_crystal": [0.164, -0.267, 0.0], "in_the_film's_middle": [0.166, -0.27, 0.0]}, "about_that_shift": "The film's is only rough, and can be about 0.1 Å off. It's taken from the anions that are bonded to its middle cations, so it weighs them unevenly and takes in the next layers too."}, "levels_eV": {"the_top's_vacuum_over_the_bottom's": {"r²SCAN+rVV10": 0.0, "r²SCAN": 0.0, "PBEsol": 0.0, "LDA": 0.0, "HSE06": 0.0}, "about_the_edges": "Against the vacuum beside each face. The film's own edges are its last filled and first empty levels, wherever in the film they lie. The crystal's edges are those of the bulk, placed by the mean potential at the middle layers' cations, so they leave out surface states and confinement.", "the_film's_own_edges": {"r²SCAN+rVV10": {"top": {"ionisation_energy": 6.76, "electron_affinity": 2.43}, "bottom": {"ionisation_energy": 6.76, "electron_affinity": 2.43}, "gap": 4.33}, "one-shot HSE06": {"top": {"ionisation_energy": 7.51, "electron_affinity": 1.96}, "bottom": {"ionisation_energy": 7.51, "electron_affinity": 1.96}, "gap": 5.54}, "HSE06": {"top": {"ionisation_energy": 7.43, "electron_affinity": 2.04}, "bottom": {"ionisation_energy": 7.43, "electron_affinity": 2.04}, "gap": 5.4}}, "the_crystal's_edges": {"r²SCAN+rVV10": {"top": {"ionisation_energy": 7.21, "electron_affinity": 2.94}, "bottom": {"ionisation_energy": 7.21, "electron_affinity": 2.94}, "gap": 4.27}, "one-shot HSE06": {"top": {"ionisation_energy": 7.96, "electron_affinity": 2.45}, "bottom": {"ionisation_energy": 7.97, "electron_affinity": 2.46}, "gap": 5.51}, "HSE06": {"top": {"ionisation_energy": 7.92, "electron_affinity": 2.49}, "bottom": {"ionisation_energy": 7.93, "electron_affinity": 2.49}, "gap": 5.43}}}, "r²SCAN+rVV10_structure": {"about": "Coordinations are Hoppe's effective ones, with their weighted bond lengths. An anion's charge is Bader's, with its hydrogens'. A face's anions are those down to 1.2 Å under its outer layer of cations.", "space_group_within_0.05_A": "P2_1", "its_cut_leaves_two_like_faces": true, "the_crystal": {"coordination": 6.7, "bond_A": 2.128, "bader_charge_e": 2.66, "anions": ["4 O on 3 cations at 2.09 Å, -1.32 e", "4 O on 4 cations at 2.19 Å, -1.34 e"]}, "layers_of_cations_from_the_top": {"coordination": [5.7, 5.7], "bond_A": [2.11, 2.11], "bader_charge_e": [2.63, 2.63]}, "spacings_between_them_A": [2.774], "their_changes_from_the_crystal's_percent": [-2.2], "each_face's_anions_and_any_foreign_ones_inside": {"top": ["2 O on 2 cations at 2.03 Å, -1.29 e", "4 O on 3 cations at 2.14 Å, -1.33 e", "2 O on 4 cations at 2.18 Å, -1.32 e"], "bottom": ["2 O on 2 cations at 2.03 Å, -1.29 e", "4 O on 3 cations at 2.14 Å, -1.33 e", "2 O on 4 cations at 2.18 Å, -1.32 e"]}, "cell_A": [[7.23, 0.0, 0.0], [3.262, 6.452, 0.0], [0.0, 0.0, 18.6]], "fractional_positions": {"O": "0.8991 0.0488 0.6230; 0.3991 0.5488 0.6230; 0.0097 0.4996 0.6086; 0.5097 0.9996 0.6086; 0.6683 0.6289 0.5434; 0.1683 0.1289 0.5434; 0.6208 0.2599 0.5254; 0.1208 0.7599 0.5254; 0.2480 0.3871 0.4747; 0.7480 0.8871 0.4746; 0.3790 0.8396 0.4567; 0.8790 0.3396 0.4567; 0.5083 0.4983 0.3915; 0.0083 0.9983 0.3915; 0.4591 0.1088 0.3770; 0.9591 0.6088 0.3770", "Hf": "0.3363 0.3281 0.5785; 0.8363 0.8281 0.5785; 0.3649 0.8094 0.5707; 0.8649 0.3094 0.5707; 0.6985 0.6430 0.4293; 0.1985 0.1430 0.4293; 0.6798 0.1716 0.4216; 0.1798 0.6716 0.4216"}}, "notes_on_the_results": {"doubts": ["Its polar shift is only rough, and can be off by up to 40% of the crystal's. It's taken from its middle cations' bonded anions alone, as the film is too thin or too rearranged for their whole cages."]}, "run_times": ["a crystal's r²SCAN+rVV10 relaxation in VASP, with steps from PET-MAD (12 atoms): 437 s on 8 vCPUs (AMD EPYC).", "a search of the faces with the learned potential PET-MAD, 2 runs (24 atoms): 153 to 187 s each on 16 vCPUs (AMD EPYC, Intel Xeon).", "a film's r²SCAN+rVV10 relaxation in VASP, with steps from PET-MAD, 2 runs (24 atoms): 332 to 497 s each on 8 vCPUs (AMD EPYC, Intel Xeon).", "relaxations with the learned potential PET-MAD (24 atoms): 35 s on 8 vCPUs (AMD EPYC).", "a film's single points in VASP, in r²SCAN+rVV10, r²SCAN, PBEsol and the LDA, with Bader's charges by critic2 (24 atoms): 623 s on 8 vCPUs (AMD EPYC).", "a film's one-shot HSE06 single point in VASP, after one in r²SCAN+rVV10 (24 atoms): 880 s on 16 vCPUs (Intel Xeon).", "a film's HSE06 single point in VASP, after one in r²SCAN+rVV10 (24 atoms): 1,318 s on 16 vCPUs (AMD EPYC).", "a crystal's single points in VASP, in r²SCAN+rVV10, r²SCAN, PBEsol and the LDA, with Bader's charges by critic2, 2 runs (12 atoms): 237 to 302 s each on 8 vCPUs (AMD EPYC).", "a crystal's one-shot HSE06 single point in VASP, after one in r²SCAN+rVV10, 3 runs (12 atoms): 135 to 234 s each on 8 vCPUs (AMD EPYC).", "a crystal's HSE06 single point in VASP, after one in r²SCAN+rVV10, 3 runs (12 atoms): 583 to 1,073 s each on 32 vCPUs (AMD EPYC).", "a crystal's r²SCAN+rVV10 relaxation in VASP, with steps from PET-MAD (12 atoms): 473 s on 16 vCPUs (AMD EPYC).", "a crystal's single points in VASP, in r²SCAN+rVV10, r²SCAN, PBEsol and the LDA, with Bader's charges by critic2 (12 atoms): 176 s on 16 vCPUs (AMD EPYC)."]}